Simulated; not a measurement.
{"formula": "SiC", "space_group": "P6_3mc", "property": "point defect", "of": {"defect": "Co on C's site", "site": ["C", "2a", 0, 0, 0.1874]}, "method": {"name": "r²SCAN supercell at one k-point, searched from several starting structures in PBEsol, corrected for its size, and set against HSE06's band edges, with the energies of the states that are stable or nearly so from a larger supercell of 184 atoms", "program": "VASP 6.6.1, with our DFT code for the band edges and the permittivity, and pydefect 0.10.1 for the correction", "known_error": "Twenty-nine levels of Ti to Cu, nearly all in tetrahedral semiconductors, were 0.2 eV from measured ones on average, but both in gaps of over 3.5 eV were 0.8 too high; formation energies were 0.5 eV off for Schottky and Frenkel pairs, nearly all in halides, and a like calculation of neutral oxygen vacancies was 0.8 eV off; those tests had no larger supercell. This method failed a later check on 3d metals on a host atom's site, though it would have passed without the cases in Ge. It missed 8 of 35 measured levels, and we allowed at most a fifth. With each missed one put at a band edge, it was off by 19% of the gap on average, and a guess of mid-gap by 23%. That leaves out 10 more, which it hadn't been run for. Of the 19 in hosts other than Ge it missed 1, and was off by 10%, against that guess's 24%."}, "notes": ["Where Co has a partly filled d or f shell, its levels are less sure, since r²SCAN misplaces such a shell.", "The remaining notes are on the crystal's structure and ground state.", "A crystal with this formula and space group has been made, but this one began from another, predicted structure, and needn't have the same arrangement of atoms.", "The gap in r²SCAN is typically 20 to 30% too narrow, by our tests."], "caution": "Some of these results are doubtful; see the notes after them.", "structure": {"cell": {"a": 3.078, "c": 10.076}, "sites": [["Si", "2a", 0, 0, 0], ["Si", "2b", "1/3", "2/3", 0.2501], ["C", "2a", 0, 0, 0.1874], ["C", "2b", "1/3", "2/3", 0.4381]], "relaxed_in": "r²SCAN", "starting_structure": "a calculated one from the Alexandria database"}, "values": {"host_band_gap_eV": 3.14, "stable_charges": [2, 1, 0, -1], "transition_levels": [{"charges": "+2/+1", "above_valence_band_eV": 0.53, "below_conduction_band_eV": 2.62}, {"charges": "+1/0", "above_valence_band_eV": 2.38, "below_conduction_band_eV": 0.76}, {"charges": "0/-1", "above_valence_band_eV": 2.61, "below_conduction_band_eV": 0.53}], "formation_energy_with_fermi_level_at_valence_band_top_eV": {"+3": 2.9, "+2": 2.82, "+1": 3.35, "0": 5.73, "-1": 8.34, "-2": 12.04}, "formation_energy_with_fermi_level_in_mid_gap_eV": 4.92, "growth_for_these_energies": {"favours_the_defect": "most", "chemical_potentials_from_elements_at_0_K_eV": {"Co": -0.36, "C": 0.0}, "in_equilibrium_with": ["solid CoSi from the Materials Project"]}, "unpaired_electrons": {"+2": 1, "+1": 0, "0": 1, "-1": 0}, "capture_of_a_carrier": {"charge_before": 0, "captures": "hole", "zero_phonon_line_eV": 2.38, "relaxation_energy_eV": 0.64, "mean_phonon_energy_meV": 55, "huang_rhys_factor": 11.6, "classical_barrier_to_nonradiative_capture_eV": 1.19, "emission_peak_if_radiative_eV": 1.74, "emission_width_at_300_K_eV": 0.5}}, "ground_state": {"method": "r²SCAN", "program": "our DFT code", "energy_above_hull_meV_per_atom": 0, "magnetic_order": "none"}, "notes_on_the_results": {"notes": ["Charges from +3 to −3 were calculated, in a supercell of 96 atoms whose images lie 10.1 Å apart. There, at one mean-value k-point, away from Γ, VASP relaxed 88 defect structures with PBEsol, and then, with r²SCAN, the best at each charge that the defect held. A relaxation stops, often at its first step in the second functional, once it is predicted to gain under 4 meV more in the first or 8 meV in the second, and that gain is counted. One that runs out of steps may have up to 50 meV left. The size correction (after Kumagai and Oba) uses a static permittivity of 9.8 to 10.4 by axis. Each of two sites of C had its own search through the charges. The numbers here are for the site C1, on which the defect costs least in r²SCAN, to within 0.05 eV, at a charge of 0.", "Aligned by the mean electrostatic potential, HSE06's valence-band top lies 0.49 eV below r²SCAN's, and its conduction-band bottom 0.04 eV above r²SCAN's, whose gap is 2.61 eV with the supercell's settings. Unless it is said below, a deep level stays put while those edges move, so its depth changes by that edge's shift.", "With r²SCAN, VASP also relaxed the states that are stable or nearly so in a larger supercell, of 184 atoms whose images lie 13.0 Å apart, and corrected them likewise. That changed their energies by −0.12 eV at +3, −0.05 eV at +2, −0.02 eV at +1, +0.03 eV at 0 and +0.03 eV at −1. The results include those changes, while the structures, the relaxation that follows a capture and any other state's energy are the first cell's. Counting from the valence-band top, the first cell alone gave (+2/+1) at 0.49 eV; (+1/0) at 2.33 eV; (0/−1) at 2.61 eV.", "At a charge of −1, it has 3 C at 2.05 to 2.09 Å and 6 Si at 2.09 to 2.40 Å, where C had 4 Si at 1.89 Å (of which 1 Si is now 3.53 Å away), and lies 1.6 Å off the site. At a charge of 0, with one unpaired electron and 49% of the atoms' spin on one Si, it has 3 C at 2.08 Å and 6 Si at 2.09 to 2.41 Å, where C had 4 Si at 1.89 Å (of which 1 Si is now 3.59 Å away), and lies 1.6 Å off the site. At a charge of +1, it has 3 Si at 2.07 Å and 3 C at 2.21 Å, where C had 4 Si at 1.89 Å (of which 1 Si is now 3.00 Å away), and lies 1.2 Å off the site. At a charge of +2, with one unpaired electron and 83% of the atoms' spin on one Co, it has 3 C at 2.10 to 2.14 Å and 3 Si at 2.14 Å, where C had 4 Si at 1.89 Å (of which 1 Si is now 3.37 Å away), and lies 1.4 Å off the site.", "At a charge of 0 the defect can capture a hole from the valence-band top, which frees 2.38 eV. The atoms then move, by 3.7 amu^½ Å in mass-weighted distance, and give 0.64 eV to phonons, so the emission peaks at 1.74 eV. Of that relaxation, 0.10 eV is the correction for the cell's size, mostly for the ions' polarisation beyond it. The motion and its forces are only those within the cell. By the forces that set off that motion, the phonons' mean energy is 55 meV, and so the Huang–Rhys factor is 12. That makes the band 0.44 eV wide at half its height in the cold, and 0.50 eV at 300 K. The two states' parabolas cross 1.2 eV up, which is the classical barrier to capture without light. Any error in HSE06's gap passes into these energies. Stiff modes rule the phonons' mean energy, so the Huang–Rhys factor is a lower bound. This isn't the light of a transition within Co's own d or f shells, which wasn't calculated. In our tests in GaN, this method's emission peaks were 0.15 to 0.9 eV too low.", "The levels on the other site are only for information, and are from r²SCAN's energies in the first supercell, counted from HSE06's valence-band top. On C2 it costs 0.07 eV more in mid-gap, and has (+2/+1) at 0.51 eV; (+1/0) at 2.25 eV; (0/−1) at 2.89 eV.", "With the Fermi level at the valence-band top, the formation energy is 15.88 eV at a charge of −3. By these runs that charge is never stable, and in a larger cell the defect may not keep it.", "The size correction reaches 1.9 eV in the first supercell, so the energy at a charge of +3 is less sure. The charge 0 is stable by only 0.11 eV, which is within this method's error, so it may not be stable at all. Only the nearest neighbours are listed, so longer bonds may be left out. An element's sites are numbered in the order in which the structure lists them. HSE06 often makes so wide a gap too narrow, by a few tenths of an eV or, in the widest, by over 2 eV, so levels may lie further from one edge or both than is given, and one just inside the true gap may be missed. The edges' error also passes into the formation energies of charged states, and of those with a shallow or localised carrier.", "The functionals r²SCAN, HSE06 and DD-RSH-CAM agree that this defect can turn positive (a donor level) or negative (an acceptor level), but not on its charges: in r²SCAN and HSE06 it is stable at a charge of +2, +1, 0 and −1; in DD-RSH-CAM at +3, +2, +1, 0 and −1. A level counts here however deep it is, and needn't dope the crystal. Further charges may be stable in DD-RSH-CAM. Of the levels that can be compared, (+2/+1) differs most: r²SCAN, HSE06 and DD-RSH-CAM put it 17%, 24% and 58% of the way up their gaps, and differ by 41% of the gap. These results aren't independent: each hybrid starts from r²SCAN's structures and spins and tries no other charge, and r²SCAN takes HSE06's band edges.", "Across a series of dopants on C's site in this crystal, r²SCAN, HSE06 and DD-RSH-CAM mostly agree on the trend of the levels that all three give as values. Among 26 dopants, 612 pairs of those levels have the same charges and lie at least 5% of the gap apart in some functional, and all three put 551 of these pairs in the same order. That leaves out any level that one of them doesn't settle, on which they may agree less. On whether a dopant can turn positive, negative, both or neither anywhere in the gap, they agree for 20 of the 24 whose stable charges all three give."]}, "run_times": {"this_property": ["Our DFT code, r²SCAN single point (8 atoms, 192 k-points): 10 s on 4 vCPUs (Intel Xeon).", "Our DFT code, HSE06 single point with band energies (8 atoms, 192 k-points, bands at 2 k-points): 10 s on 16 vCPUs (Intel Xeon).", "Our DFT code, r²SCAN single point with band energies (8 atoms, 300 k-points, bands at 4 k-points): 7 s on 4 vCPUs (Intel Xeon).", "Our DFT code, r²SCAN DFPT Γ-point phonons, permittivity and Born charges with their ground state (8 atoms, 192 k-points, further k-points of its own for the field's response): 13 s on 16 vCPUs (Intel Xeon).", "pydefect, finite-size charge corrections, 101 runs: 1 to 3 s each on 4 vCPUs (AMD EPYC), summing to 4.3 min.", "Its runs, timed or not, include those on the perfect crystal, and any on an element, but not those behind its hull of competing phases."]}}